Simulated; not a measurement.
{"formula": "KYP4O12", "space_group": "C2/c", "property": "Bader charges", "method": {"name": "r²SCAN, with Bader's analysis of the density", "program": "our DFT code", "known_error": "In our tests on over 100 crystals, our DFT code's and VASP's mean charges of an element differed by 0.01 e in the median, and by about 0.3 e at most, in perchlorates, where our DFT code's match a calculation with all the electrons."}, "notes": ["Sites are numbered by element in the order of the structure's list, and are given only where an element's atoms differ by 0.05 e or more.", "A Bader charge is not an oxidation state: in a salt it's usually smaller, and in an alloy it also counts how the atoms share the space.", "Our own script averages the atoms' charges, and gives any maximum of the density on a bond between two like atoms of a non-metal or metalloid to those atoms.", "The remaining notes are on the crystal's structure and ground state.", "The gap in r²SCAN is typically 20 to 30% too narrow, by our tests."], "structure": {"cell": {"a": 7.815, "b": 12.323, "c": 10.442, "beta": 111.01}, "sites": [["K", "4e", 0, 0.1838, 0.25], ["Y", "4e", 0, 0.8807, 0.25], ["P", "8f", 0.0426, 0.3283, 0.9977], ["P", "8f", 0.2192, 0.4767, 0.4397], ["O", "8f", 0.057, 0.242, 0.6008], ["O", "8f", 0.0681, 0.4288, 0.9109], ["O", "8f", 0.098, 0.3708, 0.4322], ["O", "8f", 0.1459, 0.011, 0.4177], ["O", "8f", 0.2129, 0.2998, 0.1144], ["O", "8f", 0.2196, 0.0282, 0.6786]], "relaxed_in": "r²SCAN", "starting_structure": "a measured one from the Crystallography Open Database"}, "values": {"mean_charges_e": {"K": 0.9, "Y": 2.41, "P": 3.88, "O": -1.57}, "charges_of_unlike_sites_e": {"O1": -1.55, "O2": -1.61, "O3": -1.61, "O4": -1.56, "O5": -1.55, "O6": -1.54}, "mean_basin_volumes_Å3": {"K": 20.6, "Y": 12.1, "P": 2.8, "O": 15.9}}, "ground_state": {"method": "r²SCAN", "program": "our DFT code", "energy_above_hull_meV_per_atom": 0, "magnetic_order": "none"}, "run_times": {"this_property": ["Our DFT code, r²SCAN single point with Bader charges (36 atoms, 100 k-points): 30 s on 16 vCPUs (AMD EPYC)."]}}